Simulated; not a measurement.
{"formula": "ZrO2", "space_group": "Pca2_1", "property": "point defect", "of": {"defect": "In on Zr's site"}, "method": {"name": "DD-RSH-CAM supercell at one k-point, with the atoms relaxed from where r²SCAN left them after a search in PBEsol, and corrected for its size, with r²SCAN's changes of energy in a larger supercell of 192 atoms", "program": "VASP 6.6.1, with our DFT code for the band gap and the permittivities, and pydefect 0.10.1 for the correction", "known_error": "Four deep acceptors' levels were 0.4 to 1.2 eV deeper than measured; those tests had no larger supercell and no relaxation in the hybrid. This method failed a later check on impurities of many sorts, though it would have passed without the cases in Ge. It missed 6 of 24 measured levels, and we allowed at most a fifth. With each missed one put at a band edge, it was off by 19% of the gap on average, and a guess of mid-gap by 28%. That leaves out 82 more, which it hadn't settled or hadn't been run for. Of the 17 in hosts other than Ge it missed 3, and was off by 14%, against that guess's 25%."}, "notes": ["Charges from +1 to −1 were calculated, in a supercell of 96 atoms whose images lie 10.6 Å apart. There, at one mean-value k-point, away from Γ, VASP relaxed 27 defect structures with PBEsol, and then, with r²SCAN, the best at each charge that the defect held. A relaxation stops, often at its first step in the second functional, once it is predicted to gain under 4 meV more in the first or 8 meV in the second, and that gain is counted. One that runs out of steps may have up to 50 meV left. The size correction (after Kumagai and Oba) uses a static permittivity of 22 to 28 by axis.", "No charge more negative than −1 was calculated, so any level at which this In takes electrons into its own s shell is missing. This In has no valence electron left to give once the defect's charge is −1, so at +1 the further holes are on the host's atoms. Only the nearest neighbours are listed, so longer bonds may be left out.", "The remaining notes are on the crystal's structure and ground state.", "The gap in r²SCAN is typically 20 to 30% too narrow, by our tests."], "caution": "Some of these results are doubtful; see the notes after them.", "structure": {"cell": {"a": 5.287, "b": 5.073, "c": 5.098}, "sites": [["Zr", "4a", 0.0306, 0.2336, 0], ["O", "4a", 0.1342, 0.4323, 0.3582], ["O", "4a", 0.2294, 0.9637, 0.7512]], "relaxed_in": "r²SCAN", "starting_structure": "a calculated one from the Materials Project"}, "values": {"host_band_gap_eV": 6.44, "stable_charges": [1, -1], "further_charges_may_be_stable": true, "transition_levels": [{"charges": "+1/-1", "above_valence_band_eV": 1.58, "below_conduction_band_eV": 4.87}]}, "ground_state": {"method": "r²SCAN", "program": "our DFT code", "energy_above_hull_meV_per_atom": 17, "magnetic_order": "none"}, "notes_on_the_results": {"notes": ["VASP then relaxed the perfect cell and three of the defect's structures in DD-RSH-CAM, on the same lattice. The perfect cell's atoms moved by up to 0.06 Å, which gained 0.17 eV, and the defect's structures were given the same moves beforehand. The valence-band top is the perfect cell's highest level, moved by r²SCAN's step from its k-point to the true top. The gap of 6.44 eV is DD-RSH-CAM's by our DFT code on r²SCAN's structure, plus the 0.04 eV by which relaxing widened it at the cell's k-point. DD-RSH-CAM's share of exact exchange falls from 100% at short range to 20% at long range, which is the inverse of the crystal's electronic permittivity, and is half way between at 0.3 Å. Where a band edge is made of d levels whose shell isn't full, DD-RSH-CAM's gap can be far too wide: by 1 to 3 eV in the monoxides from MnO to NiO (Liu et al., 2020, J. Phys.: Condens. Matter 32, 015502). In our tests it is 0.7 eV too wide in TiO₂, whose shell is empty, and in LiCoO₂, whose cobalt has no moment, it is 6.5 eV where HSE06 gives 4.2.", "With r²SCAN, VASP also relaxed the states that are stable or nearly so in a larger supercell, of 192 atoms whose images lie 14.4 Å apart, and corrected them likewise. That changed their energies by −0.03 eV at +1, +0.01 eV at 0 and 0.00 eV at −1. DD-RSH-CAM wasn't run in that cell, and its energies at those charges are given the same changes.", "As the Fermi level rises through the gap, the defect's charge goes from +1 to −1. (+1/−1) lies 1.58 eV above the valence-band top and 4.87 eV below the conduction-band bottom. It takes more than one electron at once (negative U), and there the charge 0 lies 0.11 eV higher.", "Counting from the valence-band top, the study from r²SCAN's energies, in HSE06's gap of 5.5 eV, has (+1/0) at 0.71 eV; (0/−1) at 0.80 eV. That puts (+1/0) 4.79 eV and (0/−1) 4.70 eV below HSE06's conduction-band bottom. That study's energy at a charge of 0 isn't plain r²SCAN's, whose self-interaction tends to spread a carrier. The trapped hole's energy is taken from its orbital, as calculated in the same structure without that carrier.", "At a charge of −1, it has 7 O at 2.10 to 2.47 Å, where Zr had 7 O at 2.04 to 2.32 Å. At a charge of +1, it has 6 O at 2.03 to 2.30 Å, where Zr had 7 O at 2.04 to 2.32 Å (of which 1 O is now 2.50 Å away), and lies 0.3 Å off the site, and one O atom has moved 1.1 Å off its site, and two O have formed a bond of 1.46 Å.", "The defect's own relaxation in DD-RSH-CAM gained 0.11 eV at +1, 0.05 eV at 0 and 0.02 eV at −1. With self-interaction taken out, the study in r²SCAN traps a hole 0.80 eV from the valence-band top, at a charge of 0. Methods can differ by half an eV or more on such a carrier, even on one structure.", "The following capture's numbers are only for information, and aren't settled, since one of its two states isn't counted as stable. At a charge of 0 the defect can capture an electron from the conduction-band bottom, which frees 4.98 eV. The atoms then move, by 2.8 amu^½ Å in mass-weighted distance, and give 1.38 eV to phonons, so the emission peaks at 3.60 eV. Of that relaxation, 0.32 eV is the correction for the cell's size, mostly for the ions' polarisation beyond it. The motion and its forces are only those within the cell. By the forces that set off that motion, the phonons' mean energy is 52 meV, and so the Huang–Rhys factor is 27. That makes the band 0.63 eV wide at half its height in the cold, and 0.72 eV at 300 K. The two states' parabolas cross 2.4 eV up, which is the classical barrier to capture without light. Any error in DD-RSH-CAM's gap passes into these energies. This capture is at the level (0/−1), 1.46 eV above the valence-band top and 4.98 eV below the conduction-band bottom. That isn't among the levels above, since the state at a charge of 0 misses being stable by 0.11 eV where it comes nearest. In that state, with one unpaired electron and 77% of the atoms' spin on one O, it has 7 O at 2.12 to 2.45 Å, where Zr had 7 O at 2.04 to 2.32 Å.", "The functionals r²SCAN, HSE06 and DD-RSH-CAM agree that this defect can turn positive (a donor level) or negative (an acceptor level), but not on its charges: in r²SCAN it is stable at a charge of +1, 0 and −1; in HSE06 and DD-RSH-CAM at +1 and −1. A level counts here however deep it is, and needn't dope the crystal. Further charges may be stable in each. The one level that can be compared is (+1/−1): HSE06 and DD-RSH-CAM put it 17% and 25% of the way up their gaps, and differ by 8% of the gap. These results aren't independent: each hybrid starts from r²SCAN's structures and spins and tries no other charge, and r²SCAN takes HSE06's band edges.", "Across a series of dopants on Zr's site in this crystal, r²SCAN, HSE06 and DD-RSH-CAM agree on the trend of the levels that all three give as values. Among 12 dopants, 24 pairs of those levels have the same charges and lie at least 5% of the gap apart in some functional, and all three put 24 of these pairs in the same order. That leaves out any level that one of them doesn't settle, on which they may agree less. On whether a dopant can turn positive, negative, both or neither anywhere in the gap, they agree for 9 of the 10 whose stable charges all three give.", "The remaining notes are on the crystal's structure and ground state.", "The crystal lies 17 meV per atom above another structure of this formula, a measured one (COD 2300296) in space group P2_1/c."]}, "run_times": {"this_property": ["Our DFT code, r²SCAN DFPT permittivity and Born charges with their ground state (12 atoms, 72 k-points, further k-points of its own for the field's response): 13 s on 16 vCPUs (Intel Xeon).", "Our DFT code, RPA@r²SCAN dielectric matrix at one q-point with its ground state (12 atoms, 4 k-points, 1,227 empty bands, 150 eV screening cutoff): 19 s on 16 vCPUs (AMD EPYC).", "Our DFT code, DD-RSH-CAM single point (12 atoms, 36 k-points): 30 s on 16 vCPUs (Intel Xeon).", "Our DFT code, DD-RSH-CAM's screened stand-in single point with band energies (12 atoms, 36 k-points, bands at 8 k-points): 47 s on 16 vCPUs (Intel Xeon).", "Our DFT code, r²SCAN single point (12 atoms, 72 k-points): 4 s on 4 vCPUs (AMD EPYC).", "Our DFT code, HSE06 single point with band energies (12 atoms, 36 k-points, bands at 8 k-points): 55 s on 16 vCPUs (Intel Xeon).", "Our DFT code, r²SCAN single point with band energies (12 atoms, 128 k-points, bands at 4 k-points): 6 s on 4 vCPUs (AMD EPYC).", "Our DFT code, r²SCAN DFPT Γ-point phonons, permittivity and Born charges with their ground state (12 atoms, 72 k-points, further k-points of its own for the field's response): 13 s on 16 vCPUs (AMD EPYC).", "pydefect, finite-size charge corrections, 42 runs: 2 to 3 s each on 4 vCPUs (AMD EPYC), summing to 96 s.", "Its runs, timed or not, include those on the perfect crystal, and the semilocal search for the defect's structures."]}}